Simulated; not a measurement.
{"formula": "Mn2CrVSe6", "space_group": "R3", "property": "lattice thermal conductivity", "of": {"temperature_K": 600}, "method": {"name": "the phonons' Boltzmann equation with three-phonon, four-phonon and isotope scattering but none by electrons or spins, and wave-like tunnelling between branches, on forces from r²SCAN", "program": "The DFT code, phono3py 4.13 and FourPhonon 1.3, with our own scripts for the force constants", "known_error": "In our test on six metals, against the lattice's part in published calculations that have the electrons' scattering, three came within 15% and three were about 2 to 4 times too high, and four carbides and nitrides that we checked for their high values were 4 to 9 times too high."}, "notes": ["The crystal is taken as perfectly ordered, and any mixing of its elements on one kind of site, as in a solid solution, would usually lower the conductivity, and greatly if their masses differ widely.", "The conductivity is a mean over directions, for the perfect lattice as it is at 0 K, whether or not that survives to this temperature.", "The force constants were fitted to the forces in 142 randomly displaced supercells, without the long-range forces of Born charges, which need a gap.", "The forces are those of the ferromagnetic state that was calculated, at 0 K. Heat that the spins carry is left out, and so is their scattering of phonons. That scattering would lower the lattice's part, above all where the spins are disordered.", "In r²SCAN the crystal has no gap, or one of under 0.1 eV. Heat that electrons carry, which is most of a good metal's, is left out, and so is their scattering of phonons. In our test, InAs, InSb and black phosphorus, whose calculated gaps are under 0.1 eV, came within 13% of their measured conductivities. Cu, TiC and θ-TaN came within 15% of the lattice's part in published calculations that have that scattering, but W was 4 times as high. Al was about 2 to 3.5 times as high as published even without it. TiN, HfN, TaC and NbC, which were checked for their high values, were 4 to 9 times as high as published lattice parts.", "The strongest bonds set the cubic forces' share, which says little of a loosely held atom.", "The carriers' medians are weighted by the heat that each mode carries, and that of the free path needn't be the product of the other two. These medians follow whichever modes still carry the heat, so more scattering can raise them.", "Branches are counted from the lowest at each wavevector.", "The phonons' mesh has 1,089 wavevectors, and a listed mode's share of the heat is that of all its equivalent wavevectors together. The modes nearest Γ also stand for the longer waves that the mesh misses, so their shares, and those of the lowest frequencies, depend on the mesh.", "Tunnelling between branches is in the conductivity, and is left out of the shares of the heat and of the medians.", "An element's sites are numbered in the order in which the structure lists them.", "The heat capacity and the diffusivity too are the vibrations' alone.", "The supercells' electrons are smeared by 0.2 eV, which weakens any anomaly that comes from the Fermi surface.", "Wavevectors q are in the reciprocal axes of the conventional cell.", "The remaining notes are on the crystal's structure and ground state.", "Without a U, r²SCAN can turn an insulating sulfide or selenide with moments into a metal, as r²SCAN did GaV₄S₈ in our tests, though most such metals had no gap in HSE06 either.", "r²SCAN can give a metal moments that are too large, or that the real one lacks, and can choose the wrong order."], "caution": "Some of these results are doubtful; see the notes after them.", "structure": {"cell": {"a": 6.445, "c": 17.142}, "sites": [["Mn", "3a", 0, 0, 0], ["Mn", "3a", 0, 0, 0.5001], ["Cr", "3a", 0, 0, 0.1885], ["V", "3a", 0, 0, 0.6902], ["Se", "9b", -0.002, 0.686, 0.5947], ["Se", "9b", 0.0223, 0.353, 0.7618]], "relaxed_in": "r²SCAN", "starting_structure": "a calculated one from the Alexandria database"}, "values": {"conductivity_W_per_m_K": 2.4, "conductivity_by_axis_W_per_m_K": {"a": 2.2, "b": 2.2, "c": 2.9}, "isotopically_pure_conductivity_W_per_m_K": 2.4, "conductivity_in_100_nm_grains_W_per_m_K": 1.9, "conductivity_by_axis_within_one_100_nm_grain_W_per_m_K": {"a": 1.7, "b": 1.7, "c": 2.3}, "frequency_below_which_heat_is_carried_in_100_nm_grains_cm-1": {"50%": 58, "90%": 125}, "percent_of_heat_by_the_lowest_three_branches_in_100_nm_grains": 77, "lattice_thermal_diffusivity_mm2_per_s": 1.2, "isochoric_heat_capacity_MJ_per_m3_K": 1.99, "heat_carriers": {"median_free_path_nm": 18, "median_speed_km_per_s": 2.3, "median_lifetime_ps": 7.5, "percent_of_heat_capacity_that_carries_half_the_heat": 1.3}, "frequency_below_which_heat_is_carried_cm-1": {"50%": 53, "90%": 113}, "percent_of_heat_by_frequency_cm-1": {"0 to 20": 9, "20 to 40": 24, "40 to 60": 28, "60 to 80": 20, "80 to 100": 6, "100 to 120": 4, "120 to 140": 4, "over 140": 5}, "percent_of_heat_by_branch": {"1": 32, "2": 21, "3": 28, "4": 4, "5": 1, "6": 1, "7 to 30": 13}, "modes_that_carry_the_most_heat": [{"branch": 3, "at": "q = (1/11, 0, 0)", "equivalent_wavevectors": 6, "frequency_cm-1": 26, "speed_km_per_s": 4.7, "lifetime_ps": 30, "percent_of_heat": 5.3}, {"branch": 3, "at": "q = (0, 0, 1/3)", "equivalent_wavevectors": 2, "frequency_cm-1": 29, "speed_km_per_s": 4.4, "lifetime_ps": 45, "percent_of_heat": 3.3}, {"branch": 1, "at": "q = (1/11, 0, 1/3)", "equivalent_wavevectors": 6, "frequency_cm-1": 19, "speed_km_per_s": 2.3, "lifetime_ps": 58, "percent_of_heat": 2.5}, {"branch": 1, "at": "q = (0, 1/11, 1/3)", "equivalent_wavevectors": 6, "frequency_cm-1": 19, "speed_km_per_s": 2.3, "lifetime_ps": 43, "percent_of_heat": 2.0}, {"branch": 3, "at": "q = (1/11, 1/11, 0)", "equivalent_wavevectors": 6, "frequency_cm-1": 44, "speed_km_per_s": 4.4, "lifetime_ps": 15, "percent_of_heat": 1.9}, {"branch": 1, "at": "q = (1/11, 0, 0)", "equivalent_wavevectors": 6, "frequency_cm-1": 13, "speed_km_per_s": 2.6, "lifetime_ps": 32, "percent_of_heat": 1.8}, {"branch": 3, "at": "q = (1/11, 0, 1/3)", "equivalent_wavevectors": 6, "frequency_cm-1": 39, "speed_km_per_s": 4.4, "lifetime_ps": 10, "percent_of_heat": 1.7}, {"branch": 2, "at": "q = (1/11, 0, 0)", "equivalent_wavevectors": 6, "frequency_cm-1": 15, "speed_km_per_s": 2.8, "lifetime_ps": 26, "percent_of_heat": 1.6}], "heat_capacity_weighted_anharmonic_linewidth_percent_of_frequency": 2.9, "cubic_forces_at_classical_thermal_displacements_percent_of_harmonic": 28, "four_phonon_percent_of_heat_carrying_phonons_scattering": 9, "tunnelling_percent_of_conductivity": 10}, "ground_state": {"method": "r²SCAN", "program": "dft", "energy_above_hull_meV_per_atom": 49, "magnetic_order": "ferromagnetic"}, "notes_on_the_results": {"notes": ["Its phonons live so long that scattering by electrons, which is left out, may well dominate. So the conductivity may be several times too high, and fall too fast with temperature.", "The conductivity would be 10% higher without four-phonon scattering, and unchanged in the relaxation-time approximation.", "Our own correction for the longest sound waves, which phono3py's mesh samples poorly, gives 9% of the conductivity.", "The grains' walls are taken to scatter every phonon. The conductivity in grains includes 0.24 W/(m K) of tunnelling, which was calculated again with the walls' scattering added to the modes' widths. The values by axis within one grain include tunnelling.", "Tunnelling isn't calculated again for the mean values without four-phonon scattering and with one isotope of each element, but is held at 0.24 W/(m K).", "By the fitted force constants, the lowest optical mode at Γ is 90 cm⁻¹, with 94% of its kinetic energy on Se (51% on Se2 and 43% on Se1); and the lowest mode of the waves that double the cell, at q = (0, 1/2, 1), is 57 cm⁻¹, with 72% of its kinetic energy on Se (37% on Se2 and 35% on Se1) and 14% on Mn. A mode can be low because its atoms are heavy, so these shares needn't show which atom is held most loosely.", "A separate calculation of its harmonic spectrum, by frozen waves, found no imaginary mode at its own wavevectors.", "The remaining notes are on the crystal's structure and ground state.", "The Mn and V ions lie on a symmetry axis and, by a rough count from the net moment, may have their d level partly filled, and no run started from a Jahn–Teller distortion that alternates from ion to ion. So r²SCAN could have missed a gap that needs such a distortion, or an order of the orbitals or charges."]}, "run_times": {"this_property": ["Drawing of randomly displaced supercells: 2 s on 4 vCPUs (Intel Xeon).", "r²SCAN single point, 146 runs (spin-polarised): from 25 s (30 atoms, 32 k-points) to 4.9 min (50 atoms, 40 k-points) on 16 vCPUs, summing to 4.0 h.", "phono3py and FourPhonon, phonon Boltzmann transport with three-phonon scattering and randomly sampled four-phonon processes, after a fit of force constants to given forces (10 atoms, 1,089 three-phonon q-points): 4.6 min on 16 vCPUs (Intel Xeon).", "Together these used 66 vCPU-hours."]}}